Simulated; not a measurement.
{"formula": "KH", "space_group": "Fm-3m", "property": "an error bar on a formation energy", "method": {"name": "BEEF-vdW's ensemble, starting from the crystal as relaxed in r²SCAN", "program": "VASP 6.6.1", "settings": {"compare": "elements"}, "run_in": "BEEF-vdW", "as_run": ["Energies in BEEF-vdW, by VASP. Each spread is one standard deviation over its ensemble of functionals, with the structures and densities held.", "The crystal was relaxed again in BEEF-vdW, and its volume grew by 5.3%."], "by_quantity": ["formation energy: BEEF-vdW, with its ensemble's spread"], "in_general": "The crystal, its elements and competing phases are relaxed in BEEF-vdW, a trained functional with an ensemble of variants (Wellendorff et al., 2012). Of our 124 nonmagnetic compounds, 65% had a measured enthalpy within one spread. BEEF-vdW's formation enthalpies were 0.18 eV per atom too shallow for insulators, 0.12 for carbides, nitrides and borides, and about right for intermetallics. The spread misses errors that all variants share, as in NiO. VASP gives the energies, their parts, forces and stresses, and ASE makes the ensemble's members from the parts. Our own scripts step the structures to their minima, take differences between phases, and work out the members' spread and shares."}, "notes": ["Energies in BEEF-vdW, by VASP. Each spread is one standard deviation over its ensemble of functionals, with the structures and densities held.", "It wasn't set against any competing phase."], "values": {"formation_energy_in_BEEF-vdW_in_eV_per_atom": -0.255, "spread_of_the_formation_energy_over_BEEF-vdW's_ensemble_in_eV_per_atom": 0.125}, "structure": {"cell": {"a": 5.658}, "sites": [["K", "4a", 0, 0, 0], ["H", "4b", 0.5, 0.5, 0.5]], "relaxed_in": "r²SCAN", "starting_structure": "a measured one from the Crystallography Open Database"}, "notes_on_the_results": {"notes": ["The crystal was relaxed again in BEEF-vdW, and its volume grew by 5.3%.", "Formation energy: −0.255 eV per atom, with a spread of 0.125, from bcc K (space group Im-3m) and H₂ molecules."], "on_the_method": {"uncertainty_of_the_calculation": {"formation energy": "0.12 eV per atom"}}}, "run_times": {"this_calculation": ["VASP, BEEF-vdW single point (2 atoms, 5×5×5 k-mesh, light settings): 7 s on 16 vCPUs (Intel Xeon).", "The learned potential PET-OMat, finite-difference Hessian to precondition DFT's relaxation, 2 runs (2 atoms): 10 s each on 4 vCPUs (Intel Xeon).", "VASP, BEEF-vdW relaxation, 2 runs (2 atoms, 3 steps): 29 s (5×5×5 k-mesh) and 30 s (432 k-points) on 16 vCPUs (AMD EPYC).", "VASP, BEEF-vdW single point with its error ensemble, 3 runs: from 12 s (2 atoms, 432 k-points) to 2.4 min (2 atoms, 1 k-point) on 16 vCPUs, summing to 3.0 min.", "Together these used 66 vCPU-minutes."]}}